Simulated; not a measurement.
{"material": "amorphous SiO₂/largely crystalline HfO₂ with an oxide layer of 75% Mo and 25% In", "family": "dipole layers between amorphous silica and largely crystalline hafnia", "design": {"dopant": "Mo", "codopant": "In", "share": 25}, "added_cations_1e14_per_cm2": {"In": 1.81, "Mo": 5.44}, "method": "Learned potentials made this structure. NEP89 quenched the two films, and PET-MAD relaxed them, and then, with every mass set to 25 u, melted the middle of the stack at 5000 K, held it at 3200 K for 4.5 ps, cooled it to 1400 K in 9 ps and then to 100 K, and relaxed it. r²SCAN at 500 eV (PAW, Γ point, dipole correction) then relaxed it for up to 12 steps, towards 0.12 eV/Å. Atoms tagged 0 stayed where the potentials put them, and those tagged 2 moved as one body. The undoped stacks' and crystalline oxides' values were calculated beforehand in the DFT code, with the same PAW files. A threshold shift is the vacuum step of a blank, which is the same stack with a layer of HfO₂, less this stack's.", "check_against_measurements": "This method missed its check: for six elements, differences between mean shifts were 0.32 V off, where 0.25 was allowed and predicting no change gives 0.44. That supports a large change's direction, and not its size. The other quantities are unchecked. No measured shift was compared for In. No measured shift was compared for Mo.", "limits": "There is no silicon channel, gate metal or fixed charge, and the layer was put at the interface by hand. The potentials have no explicit long-range electrostatics. PET-MAD's energies favour large dipoles more than r²SCAN's do, so it probably exaggerates differences between layers. The slab's free faces can set its gap. The melt's height is fixed by an assumed volume for each oxide, which the added thickness mostly repeats.", "note": "This is one small glass. Its step scatters from glass to glass by 0.6 to 1.2 V, depending on the layer, so only the mean of many is a prediction. A state's shares are as the DFT code divides it among the atoms, and another division would give other shares.", "zero_of_the_shifts": "The blank only adds HfO₂ to HfO₂, which should shift nothing, yet its vacuum step lies 0.26 ± 0.05 V from that of the stack with no layer, for an unknown cause. So the zero of these shifts is unsure by about that much, and those from the blank were mostly more negative than the measured ones.", "threshold_shift_of_all_cells_V": {"mean": -0.289, "standard_error": 0.073, "cells": 125, "mean_from_the_stack_with_no_layer": -0.028}, "r2SCAN": {"vacuum_step_hafnia_less_silica_eV": -0.114, "slab_gap_eV": 1.094, "highest_filled_state_shares": {"O": 0.94, "Si": 0.0, "Hf": 0.04, "Mo": 0.01, "In": 0.01}, "lowest_empty_state_shares": {"O": 0.37, "Si": 0.02, "Hf": 0.0, "Mo": 0.61, "In": 0.0}, "threshold_shift_V": -1.588, "largest_force_left_eV_per_angstrom": 0.108, "dopants": {"In": {"effective_coordination_number": 5.38, "oxygen_bond_angstrom": 2.156, "share_of_its_oxygens_on_Si": 0.25, "share_of_its_oxygens_on_Hf": 0.25}, "Mo": {"effective_coordination_number": 3.95, "oxygen_bond_angstrom": 1.78, "share_of_its_oxygens_on_Si": 0.25, "share_of_its_oxygens_on_Hf": 0.29}}, "Si_O_Si_bridges": 44, "oxygens_on_one_Si": 8, "O_O_bonds": 0}, "structure_from_the_learned_potentials": {"cell_angstrom": [10.5, 10.5, 30.0], "elements": "O O O O O Si Si Si Si O Si Si O O O O O O O O Si Si O O Si Si O O O O Si O O Si Si O O Si O O Si Si Si Si O Si O O O O O O Si Si O O O Si O O O O O Si O O O O O Si O O Hf O Hf Hf Hf Hf O O O O O O O O O O O Hf O O O O O O O O O O O O O O Hf Hf Hf O O O O O Hf Hf Hf O O O O O Hf Hf Hf Hf Hf Hf O Hf O Hf Hf O O O O O Hf Hf O O Hf O O O O O O O Mo Mo O Mo O O O O O O O O Mo O Mo O O O Mo In O O In O O", "tags": "01101001111001001110010101100011110000111111101110000111000000000011100122111121112121122122212112121221121221212121121212212222112211112122211211111111111111111111111111111", "positions_angstrom": [[1.5, 6.109, 8.467], [2.822, 1.454, 16.698], [0.033, 9.943, 11.714], [9.453, 1.032, 5.14], [10.132, 7.498, 12.179], [4.208, 8.184, 6.145], [9.647, 2.476, 5.935], [7.228, 5.752, 14.313], [0.568, 8.504, 11.28], [3.63, 9.515, 10.243], [7.265, 3.824, 9.354], [3.072, 6.487, 8.334], [7.533, 4.379, 7.836], [6.826, 4.9, 19.317], [8.498, 3.562, 5.522], [2.8, 2.696, 7.459], [2.137, 1.576, 9.691], [0.688, 3.864, 9.783], [4.609, 8.194, 12.177], [9.347, 2.106, 7.498], [7.524, 4.675, 6.25], [9.952, 4.669, 10.425], [7.769, 8.031, 7.579], [2.357, 3.399, 11.639], [6.704, 9.218, 7.609], [0.191, 6.976, 8.789], [6.834, 5.449, 12.762], [3.265, 4.152, 5.375], [8.193, 6.123, 5.865], [9.105, 8.671, 5.339], [1.389, 2.663, 10.617], [1.583, 8.376, 19.271], [9.416, 0.491, 9.576], [6.925, 1.587, 11.073], [9.963, 10.041, 5.651], [0.976, 9.902, 5.132], [5.645, 8.907, 6.424], [2.952, 1.328, 8.324], [5.844, 0.354, 10.941], [1.33, 5.602, 14.004], [6.025, 4.308, 11.909], [3.533, 8.049, 10.994], [9.721, 0.703, 11.134], [3.497, 2.928, 12.686], [9.71, 6.067, 9.683], [2.338, 2.895, 5.902], [6.629, 2.8, 12.099], [3.586, 6.85, 9.877], [6.165, 4.625, 10.29], [3.351, 7.867, 7.498], [0.69, 3.065, 5.77], [9.98, 10.101, 7.274], [4.397, 5.188, 6.013], [4.969, 10.216, 9.694], [5.923, 9.117, 9.019], [4.554, 4.175, 12.557], [5.934, 4.643, 5.81], [2.359, 10.478, 5.747], [3.961, 5.355, 7.581], [3.424, 9.337, 5.325], [2.252, 0.192, 7.379], [2.692, 1.472, 5.152], [4.458, 0.77, 8.587], [8.807, 7.499, 6.472], [10.143, 7.243, 7.335], [4.354, 6.725, 5.398], [0.424, 8.306, 9.68], [8.616, 3.842, 10.234], [6.925, 2.22, 9.546], [9.003, 0.622, 8.055], [7.481, 0.161, 7.625], [2.057, 8.094, 11.704], [3.939, 4.882, 24.439], [5.089, 3.131, 24.864], [8.176, 8.369, 20.764], [5.578, 3.054, 19.521], [0.227, 6.697, 19.581], [0.312, 10.038, 19.602], [10.339, 3.141, 24.868], [1.56, 10.089, 21.232], [4.103, 6.584, 20.922], [1.545, 3.297, 20.975], [2.647, 3.138, 24.815], [5.724, 3.029, 17.386], [5.41, 4.882, 23.05], [9.258, 2.959, 20.775], [9.282, 6.618, 21.04], [5.409, 8.384, 23.048], [10.336, 10.14, 24.863], [5.497, 10.105, 19.499], [7.894, 10.138, 24.813], [7.936, 8.388, 22.856], [5.41, 1.385, 23.045], [6.807, 1.322, 19.224], [2.644, 10.135, 24.81], [9.496, 1.081, 18.936], [1.533, 6.574, 21.201], [2.688, 1.39, 22.856], [1.962, 5.539, 18.84], [2.687, 8.389, 22.851], [1.512, 1.275, 19.318], [5.086, 10.134, 24.86], [5.084, 6.632, 24.863], [6.791, 3.081, 21.193], [5.627, 6.689, 19.534], [1.275, 10.14, 23.338], [2.957, 1.399, 20.702], [7.938, 4.886, 22.858], [10.335, 6.637, 24.864], [4.353, 1.352, 19.207], [7.892, 6.641, 24.814], [9.587, 8.389, 19.298], [6.528, 3.134, 23.338], [8.144, 1.281, 20.701], [1.278, 3.141, 23.34], [4.07, 10.136, 20.985], [6.794, 6.664, 21.225], [7.939, 1.39, 22.857], [6.747, 10.1, 21.173], [7.896, 3.138, 24.815], [2.912, 4.891, 20.706], [3.937, 8.383, 24.436], [9.187, 8.387, 24.441], [8.267, 4.821, 20.726], [6.524, 6.634, 23.339], [9.19, 4.887, 24.442], [2.643, 6.639, 24.806], [3.942, 1.384, 24.439], [9.871, 4.868, 19.352], [0.179, 2.914, 19.263], [6.526, 10.136, 23.338], [0.159, 8.389, 23.051], [4.086, 3.18, 20.942], [0.595, 1.05, 15.034], [4.98, 6.518, 17.386], [5.35, 1.892, 14.886], [9.191, 1.39, 24.442], [2.978, 8.376, 20.73], [0.16, 1.393, 23.052], [2.688, 4.884, 22.854], [1.273, 6.638, 23.335], [9.335, 10.143, 21.051], [0.451, 9.699, 17.162], [0.158, 4.888, 23.049], [0.079, 2.92, 17.335], [8.435, 9.496, 15.936], [2.792, 2.85, 14.168], [0.178, 1.956, 11.428], [10.369, 6.145, 13.411], [6.454, 2.765, 15.838], [4.255, 4.804, 19.028], [2.358, 1.289, 15.099], [8.893, 5.72, 14.409], [6.783, 7.152, 14.979], [3.111, 10.292, 14.462], [5.844, 9.515, 16.889], [10.161, 4.914, 12.04], [8.244, 0.914, 11.736], [3.303, 4.59, 16.311], [4.354, 8.392, 19.212], [6.828, 8.99, 15.572], [0.219, 7.819, 14.801], [0.734, 8.03, 16.48], [3.994, 1.469, 12.3], [6.84, 8.349, 19.246], [7.939, 1.816, 15.968], [3.382, 5.768, 17.491], [9.8, 1.135, 16.731], [6.73, 4.483, 15.169], [2.393, 7.31, 16.677], [4.589, 10.128, 12.95], [10.31, 6.875, 17.358], [6.307, 9.851, 14.114]]}, "structure_after_r2SCAN": {"cell_angstrom": [10.5, 10.5, 30.0], "elements": "O O O O O Si Si Si Si O Si Si O O O O O O O O Si Si O O Si Si O O O O Si O O Si Si O O Si O O Si Si Si Si O Si O O O O O O Si Si O O O Si O O O O O Si O O O O O Si O O Hf O Hf Hf Hf Hf O O O O O O O O O O O Hf O O O O O O O O O O O O O O Hf Hf Hf O O O O O Hf Hf Hf O O O O O Hf Hf Hf Hf Hf Hf O Hf O Hf Hf O O O O O Hf Hf O O Hf O O O O O O O Mo Mo O Mo O O O O O O O O Mo O Mo O O O Mo In O O In O O", "tags": "01101001111001001110010101100011110000111111101110000111000000000011100122111121112121122122212112121221121221212121121212212222112211112122211211111111111111111111111111111", "positions_angstrom": [[1.5, 6.109, 8.467], [2.504, 0.956, 16.467], [-0.069, 9.811, 11.749], [9.453, 1.032, 5.14], [10.179, 7.333, 12.265], [4.208, 8.184, 6.145], [9.647, 2.476, 5.935], [7.203, 5.309, 14.306], [0.534, 8.383, 11.351], [3.573, 9.468, 10.154], [7.169, 3.784, 9.338], [3.072, 6.487, 8.334], [7.533, 4.379, 7.836], [6.537, 3.937, 19.098], [8.498, 3.562, 5.522], [2.8, 2.696, 7.459], [2.063, 1.51, 9.64], [0.516, 3.71, 9.663], [4.634, 8.221, 12.097], [9.347, 2.106, 7.498], [7.524, 4.675, 6.25], [9.867, 4.599, 10.36], [7.769, 8.031, 7.579], [2.286, 3.381, 11.495], [6.704, 9.218, 7.609], [0.169, 6.939, 8.792], [6.701, 5.239, 12.763], [3.265, 4.152, 5.375], [8.193, 6.123, 5.865], [9.105, 8.671, 5.339], [1.291, 2.592, 10.541], [1.29, 7.42, 18.914], [9.406, 0.454, 9.574], [6.911, 1.502, 11.015], [9.963, 10.041, 5.651], [0.976, 9.902, 5.132], [5.645, 8.907, 6.424], [2.952, 1.328, 8.324], [5.86, 0.254, 10.903], [1.32, 5.227, 13.919], [5.865, 4.141, 11.891], [3.518, 8.039, 10.971], [9.696, 0.601, 11.147], [3.327, 2.73, 12.558], [9.66, 5.988, 9.599], [2.338, 2.895, 5.902], [6.533, 2.664, 12.056], [3.58, 6.82, 9.871], [5.983, 4.48, 10.264], [3.351, 7.867, 7.498], [0.69, 3.065, 5.77], [9.98, 10.101, 7.274], [4.397, 5.188, 6.013], [4.93, 10.169, 9.673], [5.897, 9.084, 8.991], [4.426, 3.958, 12.6], [5.934, 4.643, 5.81], [2.359, 10.478, 5.747], [3.961, 5.355, 7.581], [3.424, 9.337, 5.325], [2.252, 0.192, 7.379], [2.692, 1.472, 5.152], [4.458, 0.77, 8.587], [8.807, 7.499, 6.472], [10.143, 7.243, 7.335], [4.354, 6.725, 5.398], [0.365, 8.222, 9.742], [8.467, 3.866, 10.28], [6.924, 2.155, 9.494], [9.003, 0.622, 8.055], [7.481, 0.161, 7.625], [2.058, 8.055, 11.702], [3.643, 3.908, 24.218], [4.793, 2.157, 24.643], [7.884, 7.425, 20.555], [5.284, 2.096, 19.29], [-0.081, 5.732, 19.379], [-0.007, 9.125, 19.394], [10.043, 2.167, 24.647], [1.266, 9.062, 20.986], [3.817, 5.626, 20.708], [1.249, 2.378, 20.765], [2.351, 2.165, 24.593], [5.477, 2.217, 17.101], [5.113, 3.909, 22.829], [8.966, 2.023, 20.602], [8.996, 5.669, 20.838], [5.112, 7.41, 22.826], [10.039, 9.166, 24.642], [5.201, 9.153, 19.262], [7.597, 9.164, 24.592], [7.639, 7.414, 22.635], [5.114, 0.412, 22.824], [6.51, 0.385, 18.98], [2.348, 9.162, 24.589], [9.196, 0.194, 18.755], [1.247, 5.652, 20.96], [2.392, 0.417, 22.634], [1.7, 4.595, 18.621], [2.39, 7.416, 22.63], [1.213, 0.346, 19.158], [4.79, 9.161, 24.639], [4.788, 5.659, 24.641], [6.487, 2.115, 20.961], [5.355, 5.73, 19.333], [0.978, 9.167, 23.116], [2.687, 0.437, 20.49], [7.641, 3.913, 22.637], [10.039, 5.663, 24.643], [4.052, 0.4, 18.968], [7.596, 5.667, 24.592], [9.299, 7.442, 19.098], [6.232, 2.161, 23.117], [7.836, 0.347, 20.488], [0.981, 2.167, 23.118], [3.768, 9.165, 20.739], [6.52, 5.692, 21.004], [7.643, 0.416, 22.636], [6.453, 9.144, 20.932], [7.6, 2.164, 24.594], [2.639, 3.933, 20.504], [3.641, 7.41, 24.215], [8.891, 7.414, 24.22], [7.964, 3.877, 20.523], [6.227, 5.661, 23.118], [8.894, 3.913, 24.221], [2.347, 5.666, 24.585], [3.646, 0.41, 24.218], [9.549, 3.932, 19.13], [-0.107, 2.001, 19.108], [6.229, 9.162, 23.117], [-0.138, 7.416, 22.83], [3.801, 2.212, 20.727], [0.275, 0.427, 14.815], [4.784, 5.497, 17.209], [5.248, 1.401, 14.436], [8.895, 0.416, 24.221], [2.668, 7.41, 20.485], [-0.136, 0.42, 22.83], [2.392, 3.911, 22.632], [0.976, 5.665, 23.114], [9.029, 9.207, 20.839], [0.28, 8.984, 17.124], [-0.138, 3.915, 22.828], [-0.162, 2.066, 17.168], [8.22, 9.076, 16.066], [2.475, 2.418, 13.923], [0.174, 1.837, 11.437], [10.372, 5.895, 13.433], [6.275, 2.224, 15.566], [3.967, 3.822, 18.825], [1.999, 0.866, 14.872], [8.855, 5.292, 14.314], [6.758, 6.658, 15.089], [2.887, 10.006, 14.147], [5.549, 8.846, 16.908], [10.172, 4.794, 11.941], [8.217, 0.856, 11.725], [2.993, 3.736, 16.09], [4.053, 7.415, 18.978], [6.651, 8.464, 15.631], [0.165, 7.325, 14.86], [0.678, 7.29, 16.587], [3.87, 1.336, 12.012], [6.556, 7.378, 19.02], [7.732, 1.29, 15.707], [3.137, 4.853, 17.318], [9.512, 0.329, 16.554], [6.678, 3.986, 15.071], [2.307, 6.502, 16.546], [4.609, 10.144, 12.951], [10.16, 6.026, 17.161], [6.158, 9.336, 14.204]]}, "run_times": ["melt and quench of 2 cells with the learned potential PET-MAD, 64 runs (173 atoms): 3,303 to 6,552 s each on 4 vCPUs (AMD EPYC).", "r²SCAN relaxation, 128 runs (173 atoms): 122 to 1,024 s each on 16 vCPUs (AMD EPYC, Intel Xeon).", "HSE06 single point, 3 runs (173 atoms): 577 to 1,211 s each on 16 vCPUs (AMD EPYC, Intel Xeon)."]}